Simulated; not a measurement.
{"formula": "Ba6Bi2PN", "space_group": "P2_1/c", "property": "effective masses", "method": {"name": "r²SCAN+rVV10 without spin–orbit coupling or phonons, as the bare bands' conductivity masses, averaged over each edge's carriers at 300 K", "program": "The DFT code and BoltzTraP2 26.3.1", "known_error": "In our tests against HSE06 with spin–orbit coupling, r²SCAN's mean masses were 8% off for the electrons of 12 semiconductors and 13% off for the holes of nine, which were mostly too light."}, "notes": ["A carrier's mass is the harmonic mean over directions.", "The distance to the next band is the least at one k-point, among the states within 0.1 eV of the edge.", "Spin–orbit coupling on its heavy atoms can change the masses markedly."], "caution": "The crystal's structure or ground state is in some doubt; see the notes after the results.", "structure": {"cell": {"a": 8.05, "b": 8.225, "c": 14.046, "beta": 124.76}, "sites": [["Ba", "4e", 0.1934, 0.0185, 0.2644], ["Ba", "4e", 0.2566, 0.6919, 0.0375], ["Ba", "4e", 0.3485, 0.219, 0.0385], ["Bi", "4e", 0.262, 0.0455, 0.7505], ["P", "2a", 0, 0, 0], ["N", "2d", 0.5, 0, 0.5]], "relaxed_in": "r²SCAN+rVV10", "starting_structure": "a calculated one from the Alexandria database"}, "values": {"electron_mass_mₑ": 0.66, "electron_masses_by_direction_mₑ": {"at 6° from the normal to the ab plane": 0.52, "along b": 0.56, "at 6° from a": 1.2}, "electron_density_of_states_mass_mₑ": 0.69, "effective_density_of_conduction_states_at_300_K_per_cm3": 1.4e+19, "conduction_bottom_at": "Γ", "distance_to_the_next_conduction_band_eV": 0.07, "hole_mass_mₑ": 0.87, "hole_masses_by_direction_mₑ": {"normal to the ab plane": 0.69, "along b": 0.94, "along a": 1.1}, "hole_density_of_states_mass_mₑ": 1.3, "effective_density_of_valence_states_at_300_K_per_cm3": 3.9e+19, "valence_top_at": "Γ", "distance_to_the_next_valence_band_eV": 0.0}, "ground_state": {"method": "r²SCAN+rVV10", "program": "dft", "energy_above_hull_meV_per_atom": 60, "magnetic_order": "none"}, "notes_on_the_results": {"notes": ["The remaining notes are on the crystal's structure and ground state.", "Spin–orbit coupling narrows the gap in r²SCAN+rVV10 little, if at all. In our tests on such compounds of Pb, Bi or Po, that gap was typically 20 to 30% narrower than HSE06's, which may itself be too wide."]}, "run_times": {"this_property": ["r²SCAN+rVV10 single point with band energies, 6 runs (20 atoms, 36 k-points): from 18 s (bands at 25 k-points) to 85 s (bands at 320 k-points) on 16 vCPUs, summing to 5.0 min.", "BoltzTraP2, band interpolation and Boltzmann transport (20 atoms, 10 bands, 703 irreducible k-points): 15 s on 4 vCPUs (Intel Xeon).", "Together these used 80 vCPU-minutes."]}}